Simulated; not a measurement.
{"material": "amorphous Ta₀.₇In₀.₃O₂.₂ on GaN", "family": "amorphous insulators on GaN and silicon carbide", "design": {"channel": "GaN", "host": "Ta", "guest": "In", "share": 0.3, "nitrogen": 0}, "what": "one cell of amorphous Ta₀.₇In₀.₃O₂.₂", "formula": "In9Ta21O66", "method": "Quenched from the melt with the learned potential PET-MAD, which also gave the vibrations, and relaxed with its cell in r²SCAN (our DFT code). The gap with vibrations is from one snapshot, so its difference from the gap at rest is noisy. A gap is at Γ. It passes over one filled level for every 20 anions, and up to as many empty ones that are spread over fewer than ten atoms. The optical permittivity is from r²SCAN in VASP.", "check_against_measurements": {"summary": "Barriers for holes were compared with 18 photoemission values from three groups, mostly of simple oxides on GaN. A change of insulator within one group's values was 0.63 eV off, against 1.03 eV for predicting no change, but among the metal oxides alone it was hardly better than predicting no change. Barriers for electrons failed the same check (1.6 eV off, no better than no change), and oxynitrides, the interface's own dipole and the other properties are unchecked.", "properties": {"barrier for holes": {"bar": "missed, with an error in a change of 0.63 eV, where 0.5 was allowed and predicting no change gives 1.03", "least_change_taken_as_resolved": "0.65 eV"}}, "failed": {"barrier for electrons": "an error in a change of 1.63 eV, against a bar of 0.50 and 1.60 for predicting no change"}}, "known_limit": "Against 12 measured cases on GaN and SiC, ten of this method's conduction edges were within about 0.8 eV, as often high as low. MgO's was about 3 eV too low, and that of an oxide of Al and Ti 1.5 eV too high. So a change in the barrier for electrons between insulators was no better than predicting none.", "caveats": ["By our own rule, a cell is partly crystallised if its cations' strongest Bragg peak is over half a perfect crystal's. Glassy ones have 0.15 to 0.4 of it, and some lie between.", "The hybrid's gaps of these glasses can miss those of real films by about 2 eV either way. Silica's is 9.9 eV against a measured 8.9 (Afanas'ev and Stesmans, 2000), and MgO's barriers on GaN are 2.3 eV for holes and 0.1 for electrons, against a measured 1.2 and 2.8 (Supardan and colleagues, 2019)."], "quench_ps": 14.4, "partly_crystallised": false, "density_g_cm3": 6.687, "optical_permittivity_zz": 3.753, "gap_ev": {"r2scan": 3.685, "hse06": 4.731, "dielectric_dependent_pbe0": 5.643, "dielectric_dependent_pbe0_with_vibrations": 5.456}, "cations": {"In": {"anions_around": 5.222, "median_bond_angstrom": 2.129}, "Ta": {"anions_around": 5.476, "median_bond_angstrom": 1.958}}, "largest_force_left_ev_angstrom": 0.049, "structure_from_learned_potential": {"lattice_angstrom": [[11.36, 0.0, 0.0], [0.0, 11.36, 0.0], [0.0, 0.0, 11.36]], "sites_fractional": [["O", 0.2294, 0.0913, 0.3847], ["Ta", 0.178, 0.0626, 0.2237], ["O", 0.8234, 0.846, 0.8761], ["O", 0.3832, 0.9416, 0.8047], ["Ta", 0.3851, 0.4309, 0.4414], ["Ta", 0.1114, 0.0014, 0.9307], ["O", 0.2352, 0.4027, 0.5012], ["O", 0.3542, 0.0849, 0.2053], ["O", 0.935, 0.3704, 0.1517], ["O", 0.7183, 0.9384, 0.4784], ["Ta", 0.7944, 0.0213, 0.0477], ["O", 0.0025, 0.6692, 0.1424], ["Ta", 0.9089, 0.2473, 0.2489], ["O", 0.5127, 0.3802, 0.5321], ["O", 0.9638, 0.0368, 0.9822], ["In", 0.2325, 0.2907, 0.9965], ["Ta", 0.8304, 0.53, 0.6392], ["O", 0.4262, 0.7359, 0.6884], ["Ta", 0.3842, 0.7601, 0.5083], ["O", 0.8946, 0.4382, 0.7578], ["O", 0.4216, 0.8202, 0.1418], ["In", 0.0566, 0.4791, 0.8247], ["O", 0.0513, 0.9083, 0.7932], ["O", 0.2752, 0.7363, 0.3698], ["O", 0.0273, 0.676, 0.8446], ["O", 0.6635, 0.7857, 0.7223], ["O", 0.6893, 0.1789, 0.5725], ["O", 0.6007, 0.4149, 0.3247], ["O", 0.4865, 0.7469, 0.3651], ["O", 0.0505, 0.3409, 0.6176], ["In", 0.1402, 0.6832, 0.994], ["O", 0.8099, 0.1499, 0.1517], ["O", 0.4082, 0.325, 0.9578], ["O", 0.9058, 0.8168, 0.6026], ["O", 0.6248, 0.4064, 0.0519], ["O", 0.415, 0.0908, 0.5443], ["O", 0.1919, 0.8624, 0.9863], ["O", 0.9141, 0.1563, 0.7327], ["O", 0.0261, 0.1283, 0.2462], ["Ta", 0.54, 0.4012, 0.8988], ["In", 0.0931, 0.4686, 0.1721], ["In", 0.3769, 0.835, 0.964], ["O", 0.1811, 0.0968, 0.8139], ["O", 0.1896, 0.5426, 0.7137], ["O", 0.8737, 0.8801, 0.1236], ["Ta", 0.8079, 0.7932, 0.4641], ["O", 0.7499, 0.6558, 0.5239], ["Ta", 0.586, 0.041, 0.5168], ["Ta", 0.0735, 0.4322, 0.474], ["O", 0.5686, 0.1775, 0.402], ["O", 0.3111, 0.6734, 0.8874], ["O", 0.2386, 0.6594, 0.1546], ["O", 0.6157, 0.5644, 0.8767], ["O", 0.6006, 0.0252, 0.6953], ["O", 0.1446, 0.9073, 0.232], ["Ta", 0.0659, 0.2061, 0.7121], ["In", 0.2774, 0.0159, 0.6539], ["O", 0.5509, 0.8103, 0.902], ["O", 0.7315, 0.0831, 0.9132], ["O", 0.129, 0.5, 0.992], ["In", 0.1069, 0.7336, 0.2951], ["O", 0.3782, 0.5263, 0.3091], ["O", 0.8155, 0.6477, 0.7648], ["O", 0.7368, 0.4125, 0.5753], ["O", 0.4332, 0.4701, 0.7781], ["O", 0.5065, 0.8798, 0.5595], ["In", 0.733, 0.1623, 0.7541], ["O", 0.6539, 0.961, 0.1068], ["O", 0.7819, 0.5638, 0.2201], ["O", 0.7505, 0.6973, 0.0375], ["O", 0.7266, 0.7847, 0.2966], ["O", 0.7881, 0.2829, 0.3608], ["O", 0.9327, 0.7619, 0.3525], ["Ta", 0.3391, 0.5951, 0.7398], ["O", 0.3663, 0.5916, 0.5477], ["Ta", 0.9354, 0.7962, 0.7699], ["O", 0.5274, 0.6142, 0.1625], ["Ta", 0.5288, 0.8764, 0.7323], ["O", 0.1376, 0.1142, 0.5995], ["O", 0.122, 0.3054, 0.8467], ["O", 0.3781, 0.2911, 0.3526], ["O", 0.627, 0.3006, 0.8131], ["Ta", 0.6379, 0.4977, 0.1886], ["Ta", 0.6918, 0.7093, 0.8785], ["Ta", 0.3814, 0.6804, 0.2384], ["Ta", 0.3907, 0.1253, 0.3607], ["O", 0.5012, 0.9865, 0.3639], ["In", 0.5747, 0.8769, 0.2414], ["O", 0.0976, 0.5451, 0.3429], ["O", 0.1932, 0.3194, 0.166], ["O", 0.1882, 0.1005, 0.0496], ["O", 0.0126, 0.3218, 0.3774], ["Ta", 0.6579, 0.3127, 0.4618], ["O", 0.2663, 0.8571, 0.5632], ["Ta", 0.8441, 0.73, 0.1767], ["O", 0.9655, 0.5456, 0.5473]]}, "structure_after_r2scan": {"lattice_angstrom": [[11.489, 0.023, 0.082], [0.023, 11.512, -0.065], [0.082, -0.065, 11.057]], "sites_fractional": [["O", 0.2407, 0.0909, 0.3886], ["Ta", 0.177, 0.0588, 0.2317], ["O", 0.8207, 0.85, 0.8842], ["O", 0.3843, 0.9451, 0.8058], ["Ta", 0.3905, 0.429, 0.4304], ["Ta", 0.1117, 0.9992, 0.9294], ["O", 0.2385, 0.4051, 0.4848], ["O", 0.3536, 0.0815, 0.1976], ["O", 0.9343, 0.3583, 0.1452], ["O", 0.7171, 0.9377, 0.48], ["Ta", 0.7975, 0.0116, 0.0446], ["O", 0.0025, 0.6662, 0.1414], ["Ta", 0.9067, 0.2433, 0.2504], ["O", 0.5048, 0.3708, 0.5369], ["O", 0.9663, 0.0349, 0.9846], ["In", 0.2382, 0.2795, 0.0002], ["Ta", 0.8283, 0.5304, 0.6425], ["O", 0.4282, 0.7367, 0.6896], ["Ta", 0.3842, 0.7611, 0.512], ["O", 0.8915, 0.4418, 0.7637], ["O", 0.4179, 0.8199, 0.1418], ["In", 0.0599, 0.473, 0.8153], ["O", 0.0467, 0.9086, 0.7923], ["O", 0.2729, 0.7272, 0.3748], ["O", 0.0252, 0.6773, 0.8392], ["O", 0.6642, 0.7911, 0.7219], ["O", 0.6898, 0.1803, 0.571], ["O", 0.5903, 0.4295, 0.338], ["O", 0.4817, 0.7502, 0.3656], ["O", 0.0633, 0.3509, 0.6281], ["In", 0.1396, 0.683, 0.9876], ["O", 0.8162, 0.1354, 0.158], ["O", 0.4113, 0.3185, 0.9592], ["O", 0.9041, 0.8179, 0.6036], ["O", 0.6187, 0.4126, 0.0585], ["O", 0.419, 0.0935, 0.5423], ["O", 0.1877, 0.8619, 0.9856], ["O", 0.9149, 0.1654, 0.7287], ["O", 0.0304, 0.1297, 0.2585], ["Ta", 0.5383, 0.4012, 0.9017], ["In", 0.0833, 0.4658, 0.1646], ["In", 0.3715, 0.8361, 0.9621], ["O", 0.1815, 0.0953, 0.811], ["O", 0.194, 0.5445, 0.7099], ["O", 0.8766, 0.8738, 0.1254], ["Ta", 0.8048, 0.7913, 0.4668], ["O", 0.7506, 0.6541, 0.526], ["Ta", 0.588, 0.0429, 0.5138], ["Ta", 0.0753, 0.4345, 0.4732], ["O", 0.5725, 0.1774, 0.3969], ["O", 0.311, 0.6745, 0.887], ["O", 0.2373, 0.6664, 0.1508], ["O", 0.6106, 0.5668, 0.8757], ["O", 0.6013, 0.0271, 0.6964], ["O", 0.1433, 0.9058, 0.242], ["Ta", 0.0673, 0.2081, 0.7128], ["In", 0.2794, 0.0217, 0.648], ["O", 0.5471, 0.8101, 0.9047], ["O", 0.7379, 0.0843, 0.913], ["O", 0.126, 0.5039, 0.9858], ["In", 0.1063, 0.7309, 0.2962], ["O", 0.3779, 0.5231, 0.2933], ["O", 0.8125, 0.6511, 0.7681], ["O", 0.7338, 0.414, 0.5781], ["O", 0.4304, 0.4682, 0.7814], ["O", 0.5039, 0.8838, 0.5581], ["In", 0.7347, 0.1658, 0.754], ["O", 0.6575, 0.9525, 0.1027], ["O", 0.7845, 0.5602, 0.2221], ["O", 0.7489, 0.6946, 0.0392], ["O", 0.7254, 0.7799, 0.2991], ["O", 0.7784, 0.2927, 0.3515], ["O", 0.9311, 0.7582, 0.354], ["Ta", 0.3427, 0.5928, 0.7364], ["O", 0.3741, 0.5892, 0.546], ["Ta", 0.9322, 0.797, 0.7735], ["O", 0.5365, 0.6274, 0.1687], ["Ta", 0.5298, 0.8802, 0.7327], ["O", 0.1371, 0.1174, 0.5951], ["O", 0.1231, 0.3008, 0.8533], ["O", 0.3867, 0.2893, 0.3409], ["O", 0.6298, 0.3045, 0.8141], ["Ta", 0.6376, 0.5056, 0.196], ["Ta", 0.6856, 0.7095, 0.8804], ["Ta", 0.3774, 0.6797, 0.2369], ["Ta", 0.3997, 0.1253, 0.3518], ["O", 0.5089, 0.9885, 0.3557], ["In", 0.5749, 0.866, 0.2357], ["O", 0.0935, 0.5446, 0.3403], ["O", 0.1922, 0.3261, 0.1685], ["O", 0.1862, 0.0983, 0.0533], ["O", 0.0036, 0.3254, 0.3836], ["Ta", 0.6527, 0.3151, 0.4657], ["O", 0.2674, 0.8608, 0.5644], ["Ta", 0.8459, 0.7264, 0.1778], ["O", 0.9657, 0.544, 0.5521]]}, "run_times": ["r²SCAN and HSE06 on the channel's crystal in our DFT code (4 atoms): 11 s on 16 vCPUs (Intel Xeon).", "melt, quench and vibrations of the glass with PET-MAD, 6 runs (96 atoms): 2,368 to 2,606 s each on 4 vCPUs (AMD EPYC).", "r²SCAN relaxation of the glass in our DFT code, 6 runs (96 atoms): 243 to 528 s each on 16 vCPUs (AMD EPYC).", "levels of the glass in our DFT code, once with HSE06 and twice with dielectric-dependent PBE0, 6 runs (96 atoms): 219 to 619 s each on 16 vCPUs (AMD EPYC, Intel Xeon).", "melt and quench of the insulator on the channel with PET-MAD, 10 runs (286 atoms): 1,297 to 4,021 s each on 16 vCPUs (AMD EPYC).", "r²SCAN relaxation of the stack in our DFT code, 10 runs (376 atoms): 356 to 1,114 s each on 16 vCPUs (AMD EPYC, Intel Xeon)."]}